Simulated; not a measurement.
{"material": "amorphous Zn₇₂Sn₁₆Al₁₂ oxide", "family": "amorphous oxide semiconductors", "design": {"base": "Zn", "second": "Sn", "second_percent": 16, "third": "Al", "third_percent": 12, "fourth": null, "fourth_percent": 0}, "nominal_atomic_percent": {"Al": 5.41, "O": 54.95, "Sn": 7.21, "Zn": 32.43}, "method": "One cell of this glass, which learned potentials quenched from the melt and DFT then relaxed. One cell's values scatter about the glass's. Springs kept the hot anions from pairing. So fast a quench leaves more disorder than a real glass has, and the composition may really crystallise or unmix. VASP then calculated the cells in r²SCAN+rVV10 at one k-point, without spin. A cell counts as relaxed if no force is over 0.15 eV/Å. A learned potential proposes how the ions follow a strain or a field, and directions in which it slides are pinned. That can leave one cell's modulus a fifth too high. The moduli are Voigt's averages, an upper bound. Neighbours are counted within 1.32 times the cation's usual distance to its three nearest anions, and their means are over the cations. The mean bond length averages each kind of bond's median. The formation energy is from the elements' crystals and molecules, whose runs had their own cutoff and k-meshes, with no correction. The electrons' responses are plain r²SCAN's. The spectrum is of independent electrons on a finer mesh, with the empty bands raised by HSE06's shift. Tauc's line is fitted where α is 30,000 to 200,000 per cm, and no gap is given where it ends well below the cells' lowest transitions. The index is at 633 nm, from ε∞ in a finite field, with that spectrum's dispersion.", "check_against_measurements": {"summary": "Against measurements on dense films and bulk glasses of oxides and oxynitrides, this method's mean error, and its root-mean-square error in a change, were: density 1% low and 5% (45 cases); Young's modulus 18% low and 21% (29 cases); index 1% high and 3% (34 cases); dielectric constant κ 3% low and 37% (76 cases); Tauc gap 13% low and 23% (31 cases, and 1 with no value). Over amorphous materials of all sorts, they were 1% high and 2% for 50 bond lengths, and 1% high and 13% for 53 coordination numbers. No formation energy or thermal conductivity was compared.", "properties": {"density": {"bar": "met", "least_change_taken_as_resolved": "12%"}, "Young's modulus": {"bar": "missed, with an error in a change of 21% (23% among films), against a bar of 11% and 64% for predicting no change", "least_change_taken_as_resolved": "26%"}, "refractive index": {"bar": "missed, with an error in a change of 4.1% among films, against a bar of 3.5% and 19% for predicting no change", "least_change_taken_as_resolved": "7%"}, "dielectric constant κ": {"bar": "missed, with an error in a change of 37% (45% among films), against a bar of 15% and 90% for predicting no change", "least_change_taken_as_resolved": "57%"}, "mean bond length": {"bar": "missed, with an error in a change of 2.7% among films, against a bar of 2% and 22% for predicting no change", "least_change_taken_as_resolved": "4%"}, "mean coordination number": {"bar": "missed, with an error in a change of 13% (15% among films), against a bar of 10% and 69% for predicting no change", "least_change_taken_as_resolved": "17%"}}}, "atoms_in_the_cell": {"Al": 6, "O": 56, "Sn": 7, "Zn": 33}, "density_g_per_cm3": 5.431, "mean_coordination": 4.348, "mean_bond_length_angstrom": 1.974, "formation_energy_ev_per_atom": -1.832, "failures": ["It gave no elastic constants. They came out unstable, which this method's noise can cause."], "structure_from_the_learned_potential": {"cubic_cell_side_angstrom": 10.769, "positions_angstrom": {"Al": [[8.287, 5.835, 0.57], [2.203, 8.849, 5.856], [5.396, 6.338, 10.75], [6.524, 7.441, 4.457], [9.609, 1.097, 5.866], [7.386, 1.156, 8.014]], "O": [[5.778, 8.024, 0.248], [8.425, 2.536, 8.44], [9.849, 8.132, 8.399], [1.173, 2.706, 8.923], [1.778, 4.597, 0.588], [2.753, 5.12, 3.391], [9.968, 6.395, 0.274], [8.76, 5.372, 8.017], [3.053, 10.502, 0.371], [5.019, 5.481, 1.495], [5.303, 6.137, 4.564], [5.138, 3.704, 5.524], [10.48, 7.424, 3.121], [2.209, 7.228, 5.236], [5.583, 8.142, 3.054], [8.088, 9.244, 3.316], [3.285, 1.132, 8.72], [9.746, 2.832, 5.632], [6.961, 3.579, 2.958], [1.742, 8.795, 7.559], [1.154, 9.803, 4.794], [0.284, 9.757, 2.004], [6.921, 5.663, 10.203], [6.133, 8.734, 5.549], [5.686, 1.372, 7.6], [8.006, 0.638, 6.457], [3.346, 1.721, 5.66], [8.82, 4.11, 0.375], [2.676, 7.58, 2.237], [10.354, 5.827, 5.877], [8.634, 8.918, 0.411], [7.783, 6.65, 2.042], [3.694, 9.749, 5.957], [3.447, 10.484, 3.191], [6.009, 2.555, 10.71], [6.001, 10.488, 1.271], [4.059, 2.724, 2.575], [9.982, 4.409, 2.82], [7.413, 8.126, 7.695], [6.01, 0.726, 4.121], [9.418, 8.724, 5.716], [1.02, 1.841, 0.939], [3.84, 3.804, 8.478], [7.511, 0.024, 9.32], [1.527, 5.957, 8.392], [2.401, 4.209, 6.14], [3.787, 6.344, 10.08], [9.612, 0.51, 4.212], [1.629, 2.481, 3.708], [1.5, 7.895, 10.338], [7.841, 6.367, 5.016], [4.409, 9.06, 8.775], [8.554, 1.229, 1.618], [0.047, 0.156, 9.802], [4.132, 6.76, 7.347], [10.716, 0.641, 7.115]], "Sn": [[10.158, 9.327, 3.894], [8.984, 7.038, 6.818], [7.079, 8.645, 1.652], [3.297, 3.445, 4.486], [2.878, 7.602, 8.75], [4.207, 6.519, 2.977], [1.864, 0.991, 10.103]], "Zn": [[4.249, 4.919, 6.944], [2.297, 9.575, 1.922], [6.51, 4.586, 4.447], [10.673, 4.526, 0.892], [2.525, 2.551, 7.369], [4.876, 9.807, 4.407], [4.885, 2.387, 9.183], [10.226, 1.797, 8.652], [8.192, 8.961, 9.308], [4.815, 0.873, 2.427], [7.844, 4.123, 9.355], [7.711, 9.573, 6.172], [10.253, 0.503, 1.024], [10.379, 8.165, 1.032], [5.595, 3.572, 1.57], [9.548, 4.21, 6.809], [2.232, 0.619, 4.442], [8.548, 3.124, 2.061], [0.124, 9.743, 8.06], [2.231, 3.053, 1.823], [7.782, 0.524, 3.363], [2.304, 6.48, 0.646], [9.118, 6.07, 3.513], [10.755, 3.279, 4.115], [7.158, 0.961, 0.22], [2.248, 4.407, 9.417], [4.134, 10.619, 7.579], [1.453, 5.88, 6.419], [1.381, 6.66, 3.633], [5.52, 8.031, 7.355], [5.437, 1.727, 5.681], [4.735, 9.662, 10.625], [0.068, 6.802, 9.359]]}}, "structure_relaxed_by_dft": {"cubic_cell_side_angstrom": 10.735, "positions_angstrom": {"Al": [[8.255, 5.806, 0.576], [2.211, 8.805, 5.818], [5.365, 6.321, 10.719], [6.511, 7.429, 4.432], [9.591, 1.096, 5.835], [7.355, 1.148, 7.988]], "O": [[5.769, 8.004, 0.232], [8.38, 2.533, 8.408], [9.818, 8.114, 8.365], [1.157, 2.712, 8.883], [1.771, 4.586, 0.578], [2.732, 5.083, 3.366], [9.925, 6.362, 0.272], [8.806, 5.366, 8.046], [3.033, 10.478, 0.366], [4.999, 5.479, 1.506], [5.28, 6.13, 4.568], [5.132, 3.696, 5.511], [10.441, 7.389, 3.092], [2.255, 7.191, 5.171], [5.553, 8.124, 3.038], [8.051, 9.194, 3.32], [3.271, 1.138, 8.7], [9.69, 2.832, 5.613], [6.95, 3.553, 2.985], [1.729, 8.75, 7.515], [1.148, 9.749, 4.77], [0.284, 9.733, 1.999], [6.887, 5.637, 10.173], [6.122, 8.713, 5.532], [5.66, 1.357, 7.579], [7.997, 0.634, 6.443], [3.341, 1.703, 5.651], [8.778, 4.08, 0.387], [2.652, 7.562, 2.229], [10.334, 5.808, 5.831], [8.62, 8.898, 0.416], [7.74, 6.618, 2.046], [3.689, 9.714, 5.932], [3.437, 10.456, 3.176], [6.019, 2.577, 10.672], [5.984, 10.464, 1.261], [4.061, 2.724, 2.563], [9.977, 4.397, 2.811], [7.379, 8.066, 7.674], [5.989, 0.724, 4.105], [9.389, 8.685, 5.691], [1.005, 1.866, 0.936], [3.837, 3.801, 8.453], [7.475, 0.013, 9.287], [1.515, 5.944, 8.358], [2.379, 4.184, 6.113], [3.75, 6.34, 10.064], [9.59, 0.504, 4.187], [1.632, 2.453, 3.698], [1.446, 7.886, 10.314], [7.805, 6.329, 5.015], [4.382, 9.035, 8.746], [8.523, 1.225, 1.623], [0.034, 0.163, 9.768], [4.092, 6.74, 7.318], [10.713, 0.656, 7.078]], "Sn": [[10.123, 9.28, 3.865], [8.966, 7.01, 6.798], [7.059, 8.623, 1.642], [3.295, 3.421, 4.473], [2.852, 7.586, 8.731], [4.17, 6.512, 2.993], [1.846, 1.005, 10.076]], "Zn": [[4.242, 4.907, 6.913], [2.285, 9.548, 1.917], [6.522, 4.596, 4.459], [10.638, 4.489, 0.872], [2.512, 2.535, 7.339], [4.865, 9.77, 4.38], [4.872, 2.382, 9.164], [10.18, 1.807, 8.619], [8.155, 8.909, 9.285], [4.799, 0.874, 2.408], [7.79, 4.092, 9.343], [7.695, 9.538, 6.173], [10.215, 0.506, 1.031], [10.403, 8.158, 0.957], [5.601, 3.586, 1.576], [9.558, 4.195, 6.813], [2.213, 0.608, 4.429], [8.546, 3.108, 2.095], [0.125, 9.72, 8.031], [2.234, 3.064, 1.823], [7.755, 0.521, 3.364], [2.259, 6.468, 0.655], [9.092, 6.04, 3.512], [0.009, 3.28, 4.126], [7.152, 0.968, 0.218], [2.238, 4.396, 9.376], [4.117, 10.597, 7.549], [1.472, 5.875, 6.385], [1.344, 6.593, 3.612], [5.485, 8.004, 7.32], [5.426, 1.717, 5.662], [4.723, 9.648, 10.587], [0.018, 6.727, 9.305]]}}, "run_times": ["melt and quench on the learned potential PET-MAD-S 1.6 (with VASP's single points, to correct its pressure), 6 runs (98 to 102 atoms): 3,046 to 4,496 s each on 16 vCPUs (AMD EPYC).", "r²SCAN+rVV10 relaxation in VASP, 6 runs (98 to 102 atoms): 961 to 3,496 s each on 16 vCPUs (AMD EPYC, Intel Xeon).", "r²SCAN response to a field in VASP, 4 runs (98 to 102 atoms): 1,481 to 4,330 s each on 16 vCPUs (AMD EPYC, Intel Xeon).", "r²SCAN+rVV10 force constants in VASP, 4 runs (98 to 102 atoms): 2,128 to 2,894 s each on 16 vCPUs (AMD EPYC, Intel Xeon).", "r²SCAN+rVV10 elastic constants in VASP, 5 runs (98 to 102 atoms): 2,356 to 4,427 s each on 16 vCPUs (AMD EPYC, Intel Xeon).", "HSE06 levels in VASP, 4 runs (98 to 102 atoms): 203 to 1,410 s each on 16 vCPUs (AMD EPYC, Intel Xeon).", "r²SCAN optical spectrum in VASP, 4 runs (98 to 102 atoms): 1,285 to 3,043 s each on 16 vCPUs (AMD EPYC, Intel Xeon).", "r²SCAN+rVV10 elastic constants in VASP, with no result: 4,834 s on 16 vCPUs (AMD EPYC)."]}